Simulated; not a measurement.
{"formula": "OsOBrCl", "space_group": "Imm2", "property": "Mössbauer parameters", "of": {"nucleus": "189Os"}, "method": {"name": "r²SCAN+rVV10", "program": "dft", "known_error": "These runs use the DFT code's usual PAW data, as the ground state did."}, "notes": ["The parameters are for atoms at rest. Velocities are for the γ ray of 36.2 keV. The coupling is eQVzz, for the ground level's tabulated quadrupole moment Q of +860 mb (Stone, IAEA, INDC(NDS)-0833, 2021).", "The hyperfine field rests on the calculated magnetic order, leaves out its orbital and dipolar parts, which can be as large, and isn't given as a value. It has hardly been tested at this nucleus, and may be several times off.", "The isomer shift is against a source of ¹⁸⁹Ir, from the density at the nucleus by a straight line that is fitted to the measured shifts of 5 sites. So few sites, none of them in an alloy, make the known error itself unsure, and three of them are complex ions, which we calculated in salts of our own choice. We haven't compared this nucleus's calculated couplings with measured ones.", "Spin–orbit coupling is left out, which can move the gradients at and beside Os. In our tests it moved some heavy elements' by next to nothing, and Bi's in Bi₂Se₃ by over half.", "The gradients are those of the magnetic state, whose order, uneven filling of the orbitals or slight distortion can give a site a gradient or an asymmetry that the structure's symmetry forbids.", "The gradient at Os depends on how its open d shell is filled, which spin–orbit coupling, left out here, can change. In our tests on four salts of Fe with nearly degenerate d orbitals, the splittings were mostly 1.6 to 3 times too large.", "The remaining notes are on the crystal's structure and ground state.", "Without a U, the gap in r²SCAN+rVV10 of a compound with moments on an open d shell can be several times too narrow.", "The magnetic orders were compared without spin–orbit coupling, which is strong on Os, and can change which is lowest.", "r²SCAN+rVV10 can choose the wrong magnetic order, or give one to a crystal that really has none."], "caution": "The crystal's structure or ground state is in some doubt; see the notes after the results.", "values": {"sites": {"Os": {"isomer_shift_mm_per_s": 0.81, "quadrupole_coupling_mm_per_s": -25.87, "Vzz_1e21_V_per_m2": -36.3, "asymmetry": 0.19, "Vzz_axis": "along b (towards a neighbouring O)", "contact_hyperfine_field_T": null}}}, "structure": {"cell": {"a": 3.679, "b": 3.699, "c": 11.446}, "sites": [["Os", "2a", 0, 0, 0], ["O", "2b", 0, 0.5, 0.0011], ["Br", "2b", 0, 0.5, 0.3513], ["Cl", "2b", 0, 0.5, 0.6374]], "relaxed_in": "r²SCAN+rVV10", "starting_structure": "a calculated one from the Open Quantum Materials Database"}, "ground_state": {"method": "r²SCAN+rVV10", "program": "dft", "energy_above_hull_meV_per_atom": 2, "magnetic_order": "antiferromagnetic"}, "notes_on_the_results": {"notes": ["At Os the calculation gives a contact hyperfine field of size 27.3 T.", "By Löwdin's projections in the DFT code, Os's d orbitals hold 6.37 electrons, and dxy + dx²−y² − (dxz + dyz)/2 − dz² is +0.60, with z along the axis of Vzz. These counts move charge from anions to cations, so they compare only between sites with like neighbours, and to about 0.03 electron. A positive imbalance makes Vzz more positive, but uneven p orbitals, which aren't counted, often outweigh it.", "The remaining notes are on the crystal's structure and ground state.", "By the formula's charges, its Os has four 5d electrons, and in an octahedron spin–orbit coupling usually leaves such an ion with no moment (J = 0). So the real crystal may well have no moments on Os, and no order of them. In our tests K₂OsBr₆ and Ba₂YIrO₆ kept their moments even with the coupling, though both are really non-magnetic (Warzanowski et al., doi:10.1103/PhysRevB.108.125120, 2023; and Hammerath et al., arXiv:1707.06027, 2017)."]}, "run_times": {"this_property": ["r²SCAN+rVV10 single point with electric field gradients (8 atoms, 1,600 k-points, spin-polarised): 80 s on 16 vCPUs (Intel Xeon).", "r²SCAN+rVV10 single point (8 atoms, 1,600 k-points, spin-polarised): 65 s on 16 vCPUs (AMD EPYC).", "Together these used 39 vCPU-minutes."]}}